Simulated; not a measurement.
{"formula": "SnS0.5Se0.5", "space_group": "Pnma", "property": "random alloy", "of": {"alloy": "SnS1-xSex", "x": 0.5}, "method": {"name": "r²SCAN+rVV10 on a special quasirandom cell of 80 atoms, at 0 K and without the entropy of mixing; the gap is HSE06's without spin–orbit coupling, self-consistent on one k-point, plus what a dense mesh adds in the end members, and with degenerate band edges averaged", "program": "The DFT code, and icet 4.0 for the arrangement", "known_error": "In our tests on 150 semiconductors to which it gave 1 to 4 eV, HSE06 missed the measured gap by 0.3 eV on average, and was up to about 1 eV too narrow in ionic ones; in 15 alloys, mostly of tetrahedral semiconductors, its bowing was 0.2 eV off on average."}, "notes": ["A point with no name holds a band edge of an end member, and in the alloy may lie on a valley's slope.", "The gap with spin–orbit coupling is HSE06's, less the 0.02 eV that the coupling takes from the end members' gaps in r²SCAN+rVV10, in proportion.", "The distances are means over each shared site's 3 nearest atoms.", "The formation energy is relative to grey Sn, trigonal Se and orthorhombic S₈.", "Coordinates of k are in the reciprocal axes of the conventional cell."], "structure": {"cell": {"a": 11.375, "b": 4.04, "c": 4.519}, "sites": [["Sn", "4c", 0.1187, 0.25, 0.1218], [{"S": 0.5, "Se": 0.5}, "4c", 0.3516, 0.25, 0.0131]], "relaxed_in": "r²SCAN+rVV10", "starting_structure": "one between the relaxed SnS and SnSe, both begun in the structure of SnS, which is a measured one from the Crystallography Open Database"}, "values": {"band_gap_eV": 1.12, "band_gap_with_spin_orbit_eV": 1.1, "gap_type": "indirect", "valence_top_at": "near k = (0, 0, 0.46)", "conduction_bottom_at": "near k = (0, 0.32, 0)", "least_direct_gap_eV": 1.37, "gaps_to_the_conduction_edge_at_other_points_eV": {"Γ": 1.37, "near k = (0, 0.49, 0.12)": 1.43}, "bowing_at_this_x_eV": -0.03, "end_members_gaps_in_this_structure_eV": {"SnS": 1.18, "SnSe": 1.04}, "mixing_energy_meV_per_atom": 4.2, "interaction_parameter_eV_per_shared_site": 0.034, "formation_energy_eV_per_atom": -0.496, "density_g_per_cm3": 5.57, "volume_Å3_per_atom": 25.96, "volume_above_vegards_law_percent": 0.5, "mean_nearest_neighbour_distances_Å": {"Sn–S": 2.64, "Sn–Se": 2.76}}, "ground_state": {"method": "r²SCAN+rVV10", "program": "dft", "energy_above_hull_meV_per_atom": 4}, "notes_on_the_results": {"notes": ["The structure is the supercell's average, in SnS's symmetry, and the atoms lie up to 0.10 Å from its sites. A learned potential took the relaxation's first steps, and DFT finished it.", "Another structure of this formula, one from the Materials Project in space group Pmc2_1, lies 1 meV per atom above the crystal, which counts as a tie, and has nearly the same volume."]}, "run_times": {"this_property": ["r²SCAN+rVV10 single point, 3 runs (8 atoms): from 5 s (32 k-points) to 8 s (80 k-points) on 4 vCPUs, summing to 19 s.", "r²SCAN+rVV10 relaxation, 2 runs (8 atoms, 9 steps): 12 s (50 k-points) and 20 s (210 k-points) on 4 vCPUs.", "r²SCAN+rVV10 single point with band energies, 4 runs (8 atoms, 50 k-points): from 5 s (bands at 25 k-points) to 9 s (bands at 91 k-points) on 4 vCPUs (AMD EPYC), summing to 25 s.", "r²SCAN+rVV10+SOC single point with band energies (8 atoms, 32 k-points, bands at 15 k-points): 31 s on 4 vCPUs (AMD EPYC 7R43).", "The learned potential PET-MAD, first guess at the structure, which DFT may not use (8 atoms): 11 s on 4 vCPUs (AMD EPYC).", "r²SCAN+rVV10 single point, 2 runs (8 atoms): 7 s (80 k-points) and 8 s (40 k-points, spin-polarised) on 4 vCPUs (AMD EPYC).", "r²SCAN+rVV10 relaxation (8 atoms, 40 k-points, 11 steps): 15 s on 4 vCPUs (AMD EPYC).", "r²SCAN+rVV10 relaxation, 2 runs: 11 s (8 atoms, 192 k-points, 9 steps) and 1.9 min (80 atoms, 2×2×2 k-mesh, 6 steps) on 16 vCPUs.", "r²SCAN+rVV10 single point with band energies, 2 runs: 6 s (8 atoms, 48 k-points, bands at 84 k-points) and 25 s (80 atoms, 1 k-point, bands at 7 k-points) on 16 vCPUs.", "r²SCAN+rVV10 single point with band energies, 5 runs (8 atoms): from 3 s (10 k-points, bands at 8 k-points) to 6 s (48 k-points, bands at 37 k-points) on 4 vCPUs (AMD EPYC), summing to 23 s.", "The learned potential PET-MAD, relaxations of the shaken end members, with the choice of their supercell (80 atoms): 36 s on 4 vCPUs (AMD EPYC).", "HSE06 single point with band energies, 4 runs (8 atoms, bands at 8 k-points): from 13 s to 21 s (both of those: 72 k-points) on 16 vCPUs, summing to 61 s.", "icet and the learned potential PET-MAD, search for a special quasirandom structure, and its relaxation to start DFT from (80 atoms): 51 s on 4 vCPUs (AMD EPYC).", "r²SCAN+rVV10+SOC single point with band energies, 2 runs (8 atoms, 10 k-points, bands at 8 k-points): 6 to 9 s each on 4 vCPUs (AMD EPYC).", "HSE06 single point with unfolded bands (80 atoms, 1 k-point, bands at 6 k-points): 32 min on 16 vCPUs (AMD EPYC).", "Together these used 9.7 vCPU-hours.", "Of these, the runs added for a random alloy's supercell (methods run: r²SCAN+rVV10, a learned potential, HSE06, r²SCAN+rVV10+SOC) used 9.7 vCPU-hours.", "A calculation may also rest on runs that weren't added for it.", "Its runs, timed or not, include those on its pure end members."]}}